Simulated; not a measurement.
{"formula": "Cs4K2CuSi2O8", "space_group": "P4_2/mnm", "property": "effective masses", "method": {"name": "r²SCAN without spin–orbit coupling or phonons, as the bare bands' conductivity masses, averaged over each edge's carriers at 300 K", "program": "The DFT code and BoltzTraP2 26.3.1", "known_error": "We have no test on magnets or on bands as narrow as its electrons' and holes', whose masses depend strongly on the functional, and whose real carriers often hop as small polarons."}, "notes": ["A carrier's mass is the harmonic mean over directions.", "The distance to the next band is the least at one k-point, among the states within 0.1 eV of the edge.", "A density-of-states mass is that of one band with both spins which would hold as many carriers.", "The moments are held in their order, which a real crystal may have lost at 300 K. Another order, even of nearly the same energy, can halve or double a heavy mass.", "Values are capped at 50 mₑ. A heavier mass is only rough, and the interpolation's noise can make it far too light.", "The remaining notes are on the crystal's structure and ground state.", "r²SCAN can choose the wrong magnetic order, or give one to a crystal that really has none."], "caution": "Some of these results are doubtful; see the notes after them.", "values": {"electron_mass_mₑ": 40, "electron_masses_by_direction_mₑ": {"in the ab plane": "over 50", "along c": 15}, "electron_density_of_states_mass_mₑ": 12, "effective_density_of_conduction_states_at_300_K_per_cm3": 1.1e+21, "conduction_bottom_at": "A", "distance_to_the_next_conduction_band_of_its_spin_eV": 0.0, "distance_to_the_conduction_bottom_of_the_other_spin_eV": 1.41, "hole_mass_mₑ": 22, "hole_masses_by_direction_mₑ": {"in the ab plane": "over 50", "along c": 7.3}, "hole_density_of_states_mass_mₑ": 11, "effective_density_of_valence_states_at_300_K_per_cm3": 9.4e+20, "valence_top_at": "Γ", "distance_to_the_next_valence_band_of_its_spin_eV": 0.0, "distance_to_the_valence_top_of_the_other_spin_eV": 0.66}, "structure": {"cell": {"a": 10.468, "c": 6.105}, "sites": [["Cs", "8i", 0.1382, 0.6143, 0], ["K", "4f", 0.3973, 0.3973, 0], ["Cu", "2a", 0, 0, 0], ["Si", "4f", 0.1756, 0.1756, 0], ["O", "8i", 0.1477, 0.3285, 0], ["O", "8j", 0.1015, 0.1015, 0.207]], "relaxed_in": "r²SCAN", "starting_structure": "a measured one from the Crystallography Open Database"}, "ground_state": {"method": "r²SCAN", "program": "dft", "energy_above_hull_meV_per_atom": 0, "magnetic_order": "ferromagnetic", "kind_of_order_is_decided_in_this_method": false}, "notes_on_the_results": {"notes": ["Electrons, whose edge lies at A: 200 mₑ in the ab plane and 15.2 along c, with a harmonic mean of 39.6. Their density-of-states mass, that of one band with both spins which would hold as many carriers as all their valleys do, is 12.2 mₑ. Two bands of one spin meet at the edge. The other spin's edge lies about 1.41 eV higher.", "Holes, whose edge lies at Γ: 790 mₑ in the ab plane and 7.31 along c, with a harmonic mean of 21.5. Their density-of-states mass, that of one band with both spins which would hold as many carriers as all their valleys do, is 11.2 mₑ. Two bands of one spin meet at the edge. The other spin's edge lies about 0.66 eV lower.", "HSE06 puts the valence top at M, so the holes' masses may differ from these.", "The gap of these bands, 1.60 eV, is well under HSE06's, 3.66, but HSE06 can overstate the gaps of such compounds, so either may be the nearer.", "The remaining notes are on the crystal's structure and ground state.", "The magnetic order is undecided, since the lowest states are too close to rank with confidence.", "The gap depends on the order: in r²SCAN and on the same k-points, another state, with opposed spins and no net moment, has a gap that is 0.07 eV wider.", "Without a U, the gap in r²SCAN of a compound with moments on an open d shell can be several times too narrow."]}, "run_times": {"this_property": ["r²SCAN single point with band energies, 4 runs (34 atoms, 72 k-points, spin-polarised): from 36 s (bands at 18 k-points) to 2.4 min (bands at 320 k-points) on 16 vCPUs (AMD EPYC), summing to 6.5 min.", "BoltzTraP2, band interpolation and Boltzmann transport (34 atoms, 4 bands, 44 irreducible k-points): 2 s on 4 vCPUs (AMD EPYC).", "Together these used 1.7 vCPU-hours."]}}